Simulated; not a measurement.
{"material": "amorphous Ga₀.₈Ta₀.₂O₁.₇ on monolayer WS₂", "family": "amorphous insulators on monolayer channels", "design": {"channel": "WS2", "host": "Ga", "guest": "Ta", "share": 0.2, "nitrogen": 0}, "what": "one periodic stack of amorphous Ga₀.₈Ta₀.₂O₁.₇ and monolayer WS₂, with two interfaces", "formula": "Ga37Ta9W12H8O82S24", "method": "A stack is periodic, with one perfect trigonal prismatic sheet of 12 formula units between the two faces of a film of the insulator. The film was melted and quenched alone by the learned potential PET-MAD, with every mass set to 25 u, and four hydrogens on each face, which extra anions balance (two H₂O in an oxide). Restraints kept it within 21 Å, the anions apart, and each hydrogen on an anion near its face. That potential, with D3's dispersion, laid the sheet on the film and set the stack's height. Then r²SCAN+rVV10 relaxed its atoms for up to about eight steps at Γ, and r²SCAN at one other k-point lined up the sheet and the film's middle by the potentials at their atoms. The insulator's edges are medians over 6 cells of the glass alone, which PET-MAD quenched and r²SCAN relaxed. They are from PBE0 with 1/ε∞ of exact exchange, in one snapshot of PET-MAD's zero-point and 300 K vibrations. The sheet is cut from the 2H crystal, as r²SCAN+rVV10 relaxes that. Its edges are the free sheet's in HSE06, each moved as spin–orbit coupling moves r²SCAN's. The code is our DFT code, but for the crystal, the spin–orbit shifts and the glass's ε∞, which are VASP's.", "check_against_measurements": {"summary": "This method failed its check, against 20 barriers for holes by photoemission on MoS₂ and WS₂ of one or more layers. A change of insulator was 1.31 eV off (root mean square), where 0.5 was allowed and predicting no change gives 1.28. The values were 1.0 eV off, and the worst, one each of TiO₂ and ZnO, 2.5 eV. Three changes of channel on silica were 0.95 eV off, against 0.57. Six conduction edges by internal photoemission were from 0.4 eV too low to 1.4 eV too high. These figures are from before hydrogen was tethered to the anions in the melt. The channel's gap, which the barrier for electrons subtracts, is unchecked, as are the density, the permittivity and the bonds.", "properties": {}}, "caveats": ["The barriers rest on the dipoles of the film's faces, which the potential and the assumed amount of hydrogen set, and the standard errors leave that out. The potential feels no long-range field, and nothing keeps a film unpolarised. So a stack's barriers are for the film's middle, between faces whose own can differ by 2 eV. An insulator that is grown on a sheet may meet it quite differently, and its screening of the sheet's gap isn't included.", "A stack has a gap if r²SCAN gives it over 0.3 eV at its one k-point. The others are averaged in, and the mean is unsound if they are the majority.", "By our own rule, a cell is partly crystallised if its cations' strongest Bragg peak is over half a perfect crystal's. Glassy ones have 0.15 to 0.4 of it, and some lie between.", "The hybrid's gaps of these glasses can miss those of real films by about 2 eV either way. Silica's is 9.9 eV against a measured 8.9 (Afanas'ev and Stesmans, 2000).", "The quick quench leaves defects in some films, such as molecules of water, or silicon with under four anions."], "this_stack": {"electron_barrier_ev": 0.75, "hole_barrier_ev": 2.642, "r2scan_gap_at_one_k_point_ev": 2.46}, "mean_of_all_stacks": {"electron_barrier_ev": 0.358, "hole_barrier_ev": 3.028, "percent_with_a_gap": 100.0}, "partly_crystallised": false, "strongest_bragg_peak_of_the_cations": 0.284, "closest_pair_across_without_hydrogen": {"atoms": "S–O", "angstrom": 2.93}, "hydrogens_on_no_anion": 0, "oxygens_with_two_or_more_hydrogens": 0, "quench_ps": 15.3, "structure_from_learned_potential": {"lattice_angstrom": [[10.97, 0.0, 0.0], [-5.485, 9.5, 0.0], [0.0, 0.0, 26.196]], "sites_fractional": [["W", 0.1796, 0.6427, 0.0552], ["S", 0.8458, 0.3092, 0.9957], ["S", 0.8462, 0.3101, 0.1152], ["W", 0.3477, 0.9757, 0.0542], ["S", 0.0123, 0.6419, 0.9953], ["S", 0.0128, 0.6439, 0.1146], ["W", 0.1793, 0.1427, 0.0551], ["S", 0.8447, 0.8093, 0.9955], ["S", 0.8472, 0.8104, 0.1146], ["W", 0.3461, 0.477, 0.0557], ["S", 0.012, 0.1422, 0.9962], ["S", 0.0131, 0.1436, 0.1146], ["W", 0.5124, 0.809, 0.0555], ["S", 0.1794, 0.4761, 0.9958], ["S", 0.1787, 0.4761, 0.1152], ["W", 0.513, 0.3094, 0.0555], ["S", 0.1801, 0.9768, 0.9948], ["S", 0.1812, 0.9746, 0.1123], ["W", 0.6787, 0.6427, 0.0555], ["S", 0.3459, 0.3103, 0.9962], ["S", 0.3452, 0.3087, 0.1149], ["W", 0.8453, 0.9762, 0.0555], ["S", 0.5127, 0.6426, 0.9958], ["S", 0.5128, 0.6432, 0.1153], ["W", 0.6796, 0.1428, 0.0556], ["S", 0.3465, 0.8083, 0.9952], ["S", 0.3457, 0.8101, 0.1149], ["W", 0.8456, 0.4759, 0.0553], ["S", 0.5146, 0.1435, 0.9958], ["S", 0.5115, 0.1423, 0.1149], ["W", 0.0124, 0.8088, 0.0544], ["S", 0.6787, 0.4761, 0.9957], ["S", 0.6789, 0.4766, 0.1152], ["W", 0.0122, 0.3098, 0.0554], ["S", 0.6791, 0.976, 0.9958], ["S", 0.6795, 0.9762, 0.1153], ["Ga", 0.3995, 0.3732, 0.5271], ["Ga", 0.1846, 0.2896, 0.4385], ["O", 0.3588, 0.3943, 0.692], ["O", 0.7408, 0.1605, 0.2936], ["O", 0.9936, 0.1467, 0.2858], ["O", 0.514, 0.5436, 0.4946], ["Ta", 0.8491, 0.4516, 0.65], ["O", 0.9862, 0.4051, 0.8069], ["Ga", 0.5311, 0.9743, 0.7386], ["Ga", 0.7435, 0.7087, 0.257], ["Ta", 0.3383, 0.6832, 0.5787], ["O", 0.0274, 0.3812, 0.3395], ["O", 0.2265, 0.6505, 0.3389], ["Ga", 0.4091, 0.6151, 0.4576], ["O", 0.6349, 0.1749, 0.4074], ["O", 0.9377, 0.2021, 0.5411], ["O", 0.6612, 0.5569, 0.8649], ["Ga", 0.6797, 0.916, 0.8412], ["O", 0.1576, 0.897, 0.4842], ["O", 0.7287, 0.7525, 0.4316], ["O", 0.0454, 0.2748, 0.8902], ["O", 0.1931, 0.2201, 0.3732], ["O", 0.4699, 0.3623, 0.5905], ["O", 0.2879, 0.4537, 0.8113], ["O", 0.021, 0.5579, 0.7076], ["O", 0.2267, 0.7614, 0.5638], ["O", 0.8557, 0.8717, 0.6673], ["O", 0.9886, 0.5212, 0.2585], ["O", 0.2959, 0.3494, 0.2908], ["Ga", 0.7015, 0.6058, 0.4732], ["O", 0.1531, 0.6382, 0.453], ["O", 0.7642, 0.9541, 0.3663], ["O", 0.2866, 0.4722, 0.4202], ["O", 0.7914, 0.8504, 0.8117], ["Ga", 0.9786, 0.8105, 0.3549], ["O", 0.7125, 0.3317, 0.6011], ["O", 0.2773, 0.6792, 0.7616], ["Ga", 0.8041, 0.0357, 0.3022], ["O", 0.982, 0.4198, 0.619], ["Ga", 0.9908, 0.8348, 0.5175], ["O", 0.4116, 0.1376, 0.3133], ["Ta", 0.2091, 0.7126, 0.7009], ["O", 0.9878, 0.1819, 0.4323], ["Ta", 0.3917, 0.6732, 0.8197], ["O", 0.5981, 0.0923, 0.5468], ["O", 0.1968, 0.8712, 0.3744], ["Ga", 0.1701, 0.2347, 0.681], ["O", 0.5539, 0.149, 0.7458], ["O", 0.6811, 0.4617, 0.428], ["O", 0.5168, 0.8128, 0.6021], ["O", 0.5767, 0.58, 0.233], ["O", 0.3987, 0.9511, 0.4576], ["O", 0.2295, 0.253, 0.5018], ["Ga", 0.3834, 0.4219, 0.7604], ["Ga", 0.0131, 0.0061, 0.2544], ["O", 0.9413, 0.627, 0.3658], ["O", 0.2964, 0.5776, 0.2447], ["Ga", 0.5905, 0.3685, 0.8557], ["O", 0.3958, 0.7223, 0.5076], ["O", 0.8458, 0.6593, 0.5157], ["O", 0.3829, 0.1881, 0.413], ["Ta", 0.8781, 0.9917, 0.435], ["O", 0.812, 0.9038, 0.2561], ["O", 0.7814, 0.9679, 0.5865], ["O", 0.2731, 0.6429, 0.6521], ["Ga", 0.1113, 0.6556, 0.39], ["Ga", 0.97, 0.8129, 0.6415], ["O", 0.7746, 0.7012, 0.3307], ["Ga", 0.5195, 0.4606, 0.6511], ["Ga", 0.5593, 0.9767, 0.4251], ["Ta", 0.5379, 0.2085, 0.5743], ["O", 0.7214, 0.3644, 0.3235], ["O", 0.0331, 0.9209, 0.5828], ["O", 0.7555, 0.0816, 0.871], ["Ta", 0.654, 0.3408, 0.7516], ["Ta", 0.6913, 0.6561, 0.8037], ["O", 0.2085, 0.1048, 0.705], ["Ga", 0.5914, 0.1577, 0.3346], ["Ga", 0.2687, 0.9999, 0.4293], ["O", 0.5007, 0.9591, 0.3516], ["O", 0.509, 0.2714, 0.5084], ["O", 0.7683, 0.5785, 0.7629], ["O", 0.401, 0.0905, 0.6197], ["O", 0.9334, 0.9683, 0.5024], ["O", 0.0891, 0.2999, 0.7252], ["O", 0.0966, 0.2084, 0.6159], ["O", 0.6404, 0.4103, 0.6831], ["Ga", 0.5622, 0.2715, 0.4411], ["O", 0.5918, 0.6482, 0.6499], ["O", 0.8874, 0.6852, 0.2311], ["O", 0.5421, 0.7386, 0.8664], ["O", 0.4643, 0.2357, 0.895], ["O", 0.5212, 0.8835, 0.7987], ["Ga", 0.1296, 0.4251, 0.8501], ["Ga", 0.8804, 0.3606, 0.304], ["O", 0.5289, 0.4561, 0.3421], ["Ga", 0.1271, 0.2962, 0.3245], ["Ga", 0.4463, 0.5256, 0.2825], ["O", 0.5166, 0.6199, 0.7719], ["O", 0.2535, 0.4831, 0.5676], ["O", 0.1296, 0.8285, 0.6715], ["Ga", 0.2565, 0.7913, 0.4927], ["O", 0.9953, 0.9337, 0.404], ["O", 0.1328, 0.0613, 0.2027], ["O", 0.8799, 0.6233, 0.6304], ["Ga", 0.286, 0.0164, 0.6749], ["Ga", 0.7454, 0.0665, 0.5346], ["O", 0.36, 0.9132, 0.7072], ["O", 0.4964, 0.7672, 0.4101], ["O", 0.5214, 0.7038, 0.3163], ["Ga", 0.0712, 0.3459, 0.5815], ["Ga", 0.9797, 0.0583, 0.5706], ["O", 0.2682, 0.8351, 0.2593], ["Ga", 0.1831, 0.6464, 0.269], ["Ga", 0.6514, 0.7523, 0.3697], ["Ga", 0.7203, 0.5109, 0.3578], ["O", 0.8104, 0.3294, 0.7142], ["Ga", 0.9925, 0.3843, 0.7367], ["Ga", 0.3716, 0.2747, 0.3456], ["O", 0.078, 0.924, 0.2999], ["O", 0.2443, 0.6137, 0.8667], ["O", 0.6423, 0.938, 0.6973], ["Ga", 0.2629, 0.9505, 0.3073], ["Ga", 0.4132, 0.7685, 0.3466], ["O", 0.7239, 0.3488, 0.8194], ["O", 0.4995, 0.3582, 0.7854], ["O", 0.7073, 0.9953, 0.468], ["Ta", 0.6784, 0.844, 0.6459], ["H", 0.9411, 0.5765, 0.2488], ["H", 0.3336, 0.6114, 0.211], ["H", 0.1768, 0.0036, 0.2027], ["H", 0.8691, 0.6608, 0.1954], ["H", 0.8564, 0.1269, 0.8766], ["H", 0.4244, 0.2747, 0.9183], ["H", 0.892, 0.3837, 0.8199], ["H", 0.1068, 0.2651, 0.914]]}, "structure_after_r2scan": {"lattice_angstrom": [[10.97, 0.0, 0.0], [-5.485, 9.5, 0.0], [0.0, 0.0, 26.196]], "sites_fractional": [["W", 0.1568, 0.5856, 0.0521], ["S", 0.8232, 0.2517, 0.9919], ["S", 0.8234, 0.2518, 0.112], ["W", 0.324, 0.9182, 0.0518], ["S", 0.99, 0.5844, 0.9918], ["S", 0.9896, 0.5853, 0.1119], ["W", 0.1559, 0.0845, 0.0521], ["S", 0.8224, 0.7514, 0.9917], ["S", 0.8229, 0.7518, 0.1113], ["W", 0.3239, 0.4192, 0.0523], ["S", 0.9898, 0.0852, 0.9919], ["S", 0.9893, 0.0851, 0.1116], ["W", 0.49, 0.7512, 0.052], ["S", 0.1576, 0.4197, 0.9926], ["S", 0.1565, 0.4185, 0.1121], ["W", 0.4902, 0.2512, 0.052], ["S", 0.1571, 0.9184, 0.9918], ["S", 0.1565, 0.9169, 0.1109], ["W", 0.6558, 0.5846, 0.0519], ["S", 0.3226, 0.2519, 0.9926], ["S", 0.3232, 0.2514, 0.1118], ["W", 0.8229, 0.9187, 0.0517], ["S", 0.4897, 0.5848, 0.9918], ["S", 0.49, 0.5851, 0.1122], ["W", 0.6567, 0.085, 0.052], ["S", 0.3236, 0.7515, 0.992], ["S", 0.3237, 0.7516, 0.1121], ["W", 0.8232, 0.4182, 0.052], ["S", 0.4906, 0.0845, 0.9921], ["S", 0.4899, 0.0849, 0.1121], ["W", 0.9896, 0.7512, 0.0514], ["S", 0.6566, 0.4182, 0.9921], ["S", 0.6564, 0.4183, 0.1119], ["W", 0.9897, 0.2519, 0.0519], ["S", 0.6559, 0.9181, 0.9919], ["S", 0.6567, 0.9182, 0.1119], ["Ga", 0.4097, 0.3905, 0.5265], ["Ga", 0.1936, 0.3121, 0.4382], ["O", 0.3635, 0.4072, 0.6924], ["O", 0.7519, 0.1791, 0.2945], ["O", 0.0074, 0.1655, 0.2836], ["O", 0.524, 0.5644, 0.4955], ["Ta", 0.8507, 0.467, 0.6516], ["O", 0.9904, 0.4187, 0.8073], ["Ga", 0.5312, 0.9844, 0.7418], ["Ga", 0.7561, 0.7287, 0.2577], ["Ta", 0.3406, 0.7007, 0.58], ["O", 0.0381, 0.3977, 0.3384], ["O", 0.2349, 0.6685, 0.341], ["Ga", 0.4195, 0.6369, 0.4591], ["O", 0.6435, 0.1938, 0.4082], ["O", 0.9389, 0.2179, 0.5426], ["O", 0.655, 0.5567, 0.8685], ["Ga", 0.6798, 0.9232, 0.8434], ["O", 0.1682, 0.9209, 0.4861], ["O", 0.7394, 0.7733, 0.4321], ["O", 0.04, 0.2699, 0.8866], ["O", 0.2034, 0.242, 0.3732], ["O", 0.4743, 0.3777, 0.5911], ["O", 0.2881, 0.4591, 0.812], ["O", 0.0209, 0.5753, 0.7093], ["O", 0.2321, 0.782, 0.565], ["O", 0.8595, 0.8884, 0.6682], ["O", 0.9976, 0.5408, 0.2598], ["O", 0.3086, 0.367, 0.2903], ["Ga", 0.7108, 0.6265, 0.4739], ["O", 0.1605, 0.6604, 0.4548], ["O", 0.7774, 0.9756, 0.3662], ["O", 0.2967, 0.4954, 0.4212], ["O", 0.7934, 0.8573, 0.8154], ["Ga", 0.9878, 0.8321, 0.3561], ["O", 0.7151, 0.3452, 0.6023], ["O", 0.2807, 0.6897, 0.7623], ["Ga", 0.8184, 0.0563, 0.3014], ["O", 0.9847, 0.4352, 0.621], ["Ga", 0.0001, 0.8564, 0.5186], ["O", 0.4224, 0.1564, 0.3143], ["Ta", 0.2104, 0.7272, 0.7028], ["O", 0.9971, 0.2037, 0.4332], ["Ta", 0.3916, 0.6786, 0.8205], ["O", 0.601, 0.1072, 0.5472], ["O", 0.2066, 0.8907, 0.3758], ["Ga", 0.174, 0.2509, 0.681], ["O", 0.5586, 0.1613, 0.7474], ["O", 0.6898, 0.4819, 0.429], ["O", 0.5193, 0.8297, 0.604], ["O", 0.5892, 0.6003, 0.2343], ["O", 0.4071, 0.9717, 0.4581], ["O", 0.2385, 0.2749, 0.5013], ["Ga", 0.3853, 0.4302, 0.7611], ["Ga", 0.0258, 0.0226, 0.253], ["O", 0.9502, 0.6484, 0.3679], ["O", 0.3066, 0.596, 0.247], ["Ga", 0.5926, 0.3715, 0.8581], ["O", 0.4031, 0.742, 0.5092], ["O", 0.855, 0.6809, 0.5167], ["O", 0.3925, 0.2085, 0.4136], ["Ta", 0.8882, 0.0137, 0.4358], ["O", 0.8241, 0.9228, 0.256], ["O", 0.7831, 0.981, 0.5871], ["O", 0.2732, 0.6588, 0.6531], ["Ga", 0.1213, 0.6786, 0.3916], ["Ga", 0.9732, 0.8287, 0.6426], ["O", 0.7854, 0.7223, 0.3315], ["Ga", 0.5249, 0.4754, 0.6518], ["Ga", 0.5671, 0.9959, 0.4257], ["Ta", 0.5411, 0.2233, 0.5753], ["O", 0.7327, 0.3838, 0.3254], ["O", 0.0381, 0.9389, 0.5844], ["O", 0.7514, 0.0873, 0.874], ["Ta", 0.6563, 0.3533, 0.7537], ["Ta", 0.6868, 0.6631, 0.8088], ["O", 0.2069, 0.1169, 0.7045], ["Ga", 0.602, 0.1761, 0.3352], ["Ga", 0.2764, 0.0208, 0.4303], ["O", 0.5107, 0.9781, 0.3522], ["O", 0.5167, 0.2902, 0.5088], ["O", 0.7642, 0.5886, 0.7668], ["O", 0.4072, 0.107, 0.6219], ["O", 0.9415, 0.9886, 0.5034], ["O", 0.0932, 0.3175, 0.7247], ["O", 0.0999, 0.2253, 0.6162], ["O", 0.646, 0.4269, 0.6847], ["Ga", 0.572, 0.2915, 0.4417], ["O", 0.5958, 0.6626, 0.6498], ["O", 0.9041, 0.7109, 0.2326], ["O", 0.5455, 0.7398, 0.8659], ["O", 0.4693, 0.2188, 0.8903], ["O", 0.5216, 0.8913, 0.8013], ["Ga", 0.1297, 0.4282, 0.8505], ["Ga", 0.8897, 0.3788, 0.3042], ["O", 0.5399, 0.4747, 0.3426], ["Ga", 0.1386, 0.3146, 0.3227], ["Ga", 0.4588, 0.544, 0.2838], ["O", 0.5157, 0.6272, 0.773], ["O", 0.254, 0.5013, 0.5686], ["O", 0.1332, 0.8434, 0.6717], ["Ga", 0.2661, 0.8137, 0.4941], ["O", 0.0072, 0.9559, 0.4058], ["O", 0.148, 0.0659, 0.2023], ["O", 0.8823, 0.6392, 0.6316], ["Ga", 0.2894, 0.0306, 0.6763], ["Ga", 0.7479, 0.0807, 0.5355], ["O", 0.3605, 0.9274, 0.7104], ["O", 0.506, 0.7886, 0.4114], ["O", 0.5299, 0.7214, 0.3179], ["Ga", 0.0728, 0.3624, 0.5824], ["Ga", 0.9814, 0.0741, 0.5721], ["O", 0.2776, 0.8524, 0.2618], ["Ga", 0.1922, 0.6636, 0.2711], ["Ga", 0.6626, 0.7746, 0.3702], ["Ga", 0.732, 0.5317, 0.359], ["O", 0.8135, 0.3451, 0.715], ["Ga", 0.9967, 0.4019, 0.7369], ["Ga", 0.3821, 0.2933, 0.346], ["O", 0.0894, 0.9468, 0.302], ["O", 0.2444, 0.6165, 0.8675], ["O", 0.6419, 0.9475, 0.6999], ["Ga", 0.2729, 0.9702, 0.3085], ["Ga", 0.422, 0.7868, 0.3477], ["O", 0.73, 0.3605, 0.8203], ["O", 0.499, 0.3646, 0.7867], ["O", 0.7156, 0.0145, 0.4682], ["Ta", 0.6808, 0.8585, 0.6474], ["H", 0.9518, 0.5972, 0.2494], ["H", 0.347, 0.6343, 0.214], ["H", 0.1769, 0.996, 0.2012], ["H", 0.8934, 0.6973, 0.1961], ["H", 0.8533, 0.1367, 0.8782], ["H", 0.4095, 0.2347, 0.9131], ["H", 0.8959, 0.3974, 0.8201], ["H", 0.0985, 0.2499, 0.9083]]}, "definitions": "The barrier for holes is the channel's valence edge less the insulator's, and that for electrons is the insulator's conduction edge less the channel's. By our own rule, the glass's valence edge passes over one filled level for every 20 anions, which in oxides usually puts it 0.2 to 0.7 eV under the highest, and with nitrogen can put it further. Its conduction edge passes over up to as many empty levels that are spread over fewer than ten atoms.", "run_times": ["r²SCAN and HSE06 on the channel in our DFT code, 2 runs (3 to 12 atoms): 22 to 28 s each on 16 vCPUs (AMD EPYC, Intel Xeon).", "melt, quench and vibrations of the glass with PET-MAD, 6 runs (119 atoms): 1,304 to 4,100 s each on 4 vCPUs (AMD EPYC, Intel Xeon).", "r²SCAN relaxation of the glass in our DFT code, 6 runs (119 atoms): 457 to 924 s each on 16 vCPUs (AMD EPYC, Intel Xeon).", "levels of the glass in our DFT code, once with HSE06 and twice with dielectric-dependent PBE0, 6 runs (119 atoms): 410 to 1,255 s each on 16 vCPUs (AMD EPYC, Intel Xeon).", "melt and quench of the film with PET-MAD, 16 runs (136 atoms): 1,053 to 2,653 s each on 4 vCPUs (AMD EPYC, Intel Xeon).", "relaxation of the sheet on the film with PET-MAD and D3, 16 runs (172 atoms): 337 to 1,108 s each on 4 vCPUs (AMD EPYC, Intel Xeon).", "r²SCAN+rVV10 relaxation of the stack in our DFT code, 16 runs (172 atoms): 67 to 192 s each on 16 vCPUs (AMD EPYC, Intel Xeon)."]}